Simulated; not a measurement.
{"material": "amorphous SiO₂ on InP", "family": "amorphous insulators on silicon, germanium and other cubic channels", "design": {"channel": "InP", "host": "Si", "guest": null, "share": 0.4, "nitrogen": 0}, "what": "one periodic stack of amorphous SiO₂ and InP(001), with two interfaces", "formula": "In48O118P40Si53", "method": "A stack is periodic, with two abrupt interfaces on InP(001), and has no native oxide, interlayer, hydrogen or fixed charge. Both of the channel's faces end in In. The insulator has just enough extra anions to take the electrons of the faces' cut bonds. The insulator was melted and quenched between the faces by the learned potential PET-MAD, with every mass set to 25 u, under restraints that keep the channel whole, its back bonds free of anions, the anions apart and the film unpolarised. Then r²SCAN relaxed it for up to about eight steps at one k-point, with the channel's inner planes held, and lined up the two sides by the potentials at their atoms. The insulator's edges are medians over 6 cells of the glass alone, which PET-MAD quenched and r²SCAN relaxed. They are from PBE0 with 1/ε∞ of exact exchange, in one snapshot of PET-MAD's zero-point and 300 K vibrations. The channel's edges are HSE06's at r²SCAN's lattice, with the valence edge raised as spin–orbit coupling raises r²SCAN's. The code is our DFT code, but for the channel's lattice and spin–orbit shift and the glass's ε∞, which are VASP's.", "check_against_measurements": {"summary": "This method failed its check, against internal photoemission from one group on 12 channels and photoemission from seven groups on silicon. Between channels, a change in the insulator's conduction edge over the channel's valence edge was 0.68 eV off (root mean square), where 0.5 was allowed and predicting no change gives 0.70. A change of insulator was 0.69 eV off for electrons, against 0.64, and 0.87 for holes, against 0.92. Without silica, both were about twice as far off as predicting no change. Against internal photoemission, the conduction edges of insulators other than silica lay 0.5 eV too low on silicon, on average, and 0.5 eV too high on germanium. Barriers for holes were 0.7 eV too high on average, and Al₂O₃'s and HfO₂'s on silicon 0.9 to 2.3 eV too high. Nine of the alloy channels weren't compared, SiGe among them. The channel's gap, which the barrier for electrons subtracts, is unchecked, as are the density, the permittivity and the bonds.", "properties": {}}, "caveats": ["The potential feels no long-range field, and it sets where the ions near the interface end up, and so the interface's dipole. Melting eight pairs again in r²SCAN moved their mean barriers by up to 0.7 eV, and the standard errors leave that out.", "A stack has a gap if r²SCAN gives it over 0.3 eV at its one k-point. The others are averaged in, and the mean is unsound if they are the majority.", "By our own rule, a cell is partly crystallised if its cations' strongest Bragg peak is over half a perfect crystal's. Glassy ones have 0.15 to 0.4 of it, and some lie between.", "The hybrid's gaps of these glasses can miss those of real films by about 2 eV either way. Silica's is 9.9 eV against a measured 8.9 (Afanas'ev and Stesmans, 2000)."], "this_stack": {"electron_barrier_ev": 4.792, "hole_barrier_ev": 3.709, "r2scan_gap_at_one_k_point_ev": 0.117}, "mean_of_all_stacks": {"electron_barrier_ev": 4.368, "hole_barrier_ev": 4.132, "percent_with_a_gap": 70.0}, "partly_crystallised": false, "strongest_bragg_peak_of_the_cations": 0.158, "mean_atom_of_the_channel_faces": {"bonds_to_insulator_anions": 2.438, "bonds_to_insulator_cations": 0.188, "bonds_along_the_face": 0.0, "share_with_under_four_bonds": 0.0}, "largest_force_left_ev_angstrom": 0.119, "quench_ps": 13.8, "structure_from_learned_potential": {"lattice_angstrom": [[11.81, 0.0, 0.0], [0.0, 11.81, 0.0], [0.0, 0.0, 33.97]], "sites_fractional": [["In", 0.0078, 0.9808, 0.4268], ["In", 0.2464, 0.2893, 0.4415], ["In", 0.0369, 0.5043, 0.4297], ["In", 0.2811, 0.7687, 0.4271], ["In", 0.5358, 0.0281, 0.4245], ["In", 0.7717, 0.2633, 0.4337], ["In", 0.5221, 0.5008, 0.4409], ["In", 0.79, 0.7695, 0.4261], ["P", 0.1415, 0.3745, 0.384], ["P", 0.3765, 0.1446, 0.3973], ["P", 0.1452, 0.8726, 0.384], ["P", 0.4107, 0.6311, 0.3917], ["P", 0.6334, 0.3769, 0.3931], ["P", 0.8897, 0.1293, 0.3914], ["P", 0.6435, 0.8822, 0.3873], ["P", 0.8915, 0.6171, 0.3895], ["In", 0.0045, 0.2529, 0.3459], ["In", 0.262, 0.0133, 0.3476], ["In", 0.0062, 0.7515, 0.3465], ["In", 0.2692, 0.5149, 0.3477], ["In", 0.5025, 0.256, 0.3482], ["In", 0.7628, 0.0125, 0.3458], ["In", 0.5127, 0.7611, 0.3457], ["In", 0.7547, 0.5024, 0.3477], ["P", 0.125, 0.125, 0.3042], ["P", 0.375, 0.375, 0.3042], ["P", 0.125, 0.625, 0.3042], ["P", 0.375, 0.875, 0.3042], ["P", 0.625, 0.125, 0.3042], ["P", 0.875, 0.375, 0.3042], ["P", 0.625, 0.625, 0.3042], ["P", 0.875, 0.875, 0.3042], ["In", 0.0, 0.0, 0.2607], ["In", 0.25, 0.25, 0.2607], ["In", 0.0, 0.5, 0.2607], ["In", 0.25, 0.75, 0.2607], ["In", 0.5, 0.0, 0.2607], ["In", 0.75, 0.25, 0.2607], ["In", 0.5, 0.5, 0.2607], ["In", 0.75, 0.75, 0.2607], ["P", 0.125, 0.375, 0.2173], ["P", 0.375, 0.125, 0.2173], ["P", 0.125, 0.875, 0.2173], ["P", 0.375, 0.625, 0.2173], ["P", 0.625, 0.375, 0.2173], ["P", 0.875, 0.125, 0.2173], ["P", 0.625, 0.875, 0.2173], ["P", 0.875, 0.625, 0.2173], ["In", 0.0, 0.25, 0.1738], ["In", 0.25, 0.0, 0.1738], ["In", 0.0, 0.75, 0.1738], ["In", 0.25, 0.5, 0.1738], ["In", 0.5, 0.25, 0.1738], ["In", 0.75, 0.0, 0.1738], ["In", 0.5, 0.75, 0.1738], ["In", 0.75, 0.5, 0.1738], ["P", 0.125, 0.125, 0.1304], ["P", 0.375, 0.375, 0.1304], ["P", 0.125, 0.625, 0.1304], ["P", 0.375, 0.875, 0.1304], ["P", 0.625, 0.125, 0.1304], ["P", 0.875, 0.375, 0.1304], ["P", 0.625, 0.625, 0.1304], ["P", 0.875, 0.875, 0.1304], ["In", 0.995, 0.0024, 0.087], ["In", 0.2528, 0.2507, 0.0846], ["In", 0.0036, 0.4997, 0.0862], ["In", 0.2383, 0.7588, 0.0876], ["In", 0.496, 0.0063, 0.0843], ["In", 0.7448, 0.2553, 0.0901], ["In", 0.4926, 0.5067, 0.089], ["In", 0.7451, 0.7524, 0.088], ["P", 0.138, 0.3842, 0.0408], ["P", 0.3799, 0.1367, 0.0336], ["P", 0.115, 0.8788, 0.0412], ["P", 0.3613, 0.6284, 0.0485], ["P", 0.6255, 0.3862, 0.0508], ["P", 0.8565, 0.1223, 0.0486], ["P", 0.6219, 0.8741, 0.042], ["P", 0.8716, 0.6286, 0.0469], ["In", 0.9902, 0.2566, 0.0142], ["In", 0.2327, 0.009, 0.9967], ["In", 0.9841, 0.7524, 0.9992], ["In", 0.2724, 0.5149, 0.9934], ["In", 0.5233, 0.2812, 0.9977], ["In", 0.7422, 0.0005, 0.9974], ["In", 0.4749, 0.7599, 0.006], ["In", 0.7523, 0.5035, 0.0045], ["Si", 0.0946, 0.0593, 0.5765], ["O", 0.9037, 0.9516, 0.9771], ["O", 0.7029, 0.7302, 0.4759], ["O", 0.0546, 0.7779, 0.5699], ["O", 0.1281, 0.3323, 0.8177], ["O", 0.1661, 0.7032, 0.6335], ["Si", 0.4775, 0.6256, 0.8084], ["O", 0.3116, 0.1317, 0.8736], ["Si", 0.0413, 0.2391, 0.6848], ["O", 0.7706, 0.0367, 0.6123], ["O", 0.6503, 0.8295, 0.5437], ["O", 0.1586, 0.0182, 0.6158], ["O", 0.9126, 0.0864, 0.765], ["O", 0.9963, 0.1851, 0.8573], ["O", 0.5443, 0.9983, 0.4884], ["O", 0.0399, 0.9174, 0.7388], ["O", 0.8467, 0.5695, 0.8955], ["O", 0.8894, 0.9861, 0.8504], ["O", 0.782, 0.4016, 0.6344], ["O", 0.8707, 0.7912, 0.8837], ["O", 0.3889, 0.9242, 0.6583], ["O", 0.2363, 0.72, 0.828], ["O", 0.3371, 0.0532, 0.4991], ["Si", 0.9645, 0.0603, 0.957], ["Si", 0.6756, 0.4684, 0.6143], ["Si", 0.9051, 0.446, 0.901], ["O", 0.471, 0.498, 0.9059], ["Si", 0.9129, 0.9597, 0.7476], ["O", 0.464, 0.2258, 0.6596], ["Si", 0.9177, 0.7529, 0.5716], ["Si", 0.4355, 0.2556, 0.7825], ["Si", 0.6457, 0.6693, 0.6727], ["O", 0.7442, 0.765, 0.6793], ["O", 0.6725, 0.8449, 0.7493], ["Si", 0.7449, 0.8132, 0.5101], ["O", 0.4858, 0.9023, 0.9151], ["O", 0.8698, 0.163, 0.9542], ["Si", 0.2584, 0.524, 0.4735], ["O", 0.9325, 0.8421, 0.4455], ["O", 0.9606, 0.2603, 0.7218], ["O", 0.9597, 0.4071, 0.8597], ["O", 0.7663, 0.3265, 0.5043], ["O", 0.4562, 0.3051, 0.8699], ["O", 0.321, 0.7624, 0.9013], ["O", 0.719, 0.4533, 0.7638], ["Si", 0.7903, 0.2798, 0.9541], ["O", 0.6946, 0.1036, 0.5394], ["Si", 0.2449, 0.6603, 0.7846], ["Si", 0.1243, 0.2859, 0.5364], ["Si", 0.7154, 0.4586, 0.5197], ["Si", 0.9911, 0.5336, 0.601], ["O", 0.1461, 0.0416, 0.4569], ["Si", 0.8894, 0.967, 0.6126], ["O", 0.6002, 0.1822, 0.6007], ["O", 0.1921, 0.5316, 0.789], ["O", 0.3608, 0.3903, 0.696], ["Si", 0.3594, 0.8682, 0.9289], ["O", 0.2723, 0.7118, 0.565], ["Si", 0.4397, 0.1714, 0.8617], ["O", 0.7244, 0.8275, 0.8274], ["O", 0.9712, 0.9673, 0.6506], ["O", 0.152, 0.436, 0.4767], ["O", 0.8501, 0.3545, 0.9896], ["O", 0.4678, 0.6489, 0.9608], ["O", 0.0113, 0.5485, 0.6479], ["O", 0.1495, 0.0106, 0.536], ["O", 0.9165, 0.3725, 0.4514], ["O", 0.6442, 0.5072, 0.9582], ["O", 0.6997, 0.9453, 0.8903], ["O", 0.2193, 0.3723, 0.5514], ["O", 0.8479, 0.5074, 0.5116], ["O", 0.2507, 0.406, 0.6281], ["Si", 0.335, 0.7798, 0.8537], ["Si", 0.9054, 0.6867, 0.9115], ["Si", 0.4237, 0.4389, 0.867], ["O", 0.2027, 0.5446, 0.6872], ["O", 0.9173, 0.2912, 0.7961], ["Si", 0.8836, 0.2186, 0.758], ["Si", 0.1186, 0.8198, 0.72], ["O", 0.44, 0.1533, 0.8141], ["O", 0.1876, 0.2137, 0.4994], ["Si", 0.0017, 0.3034, 0.833], ["O", 0.8164, 0.2363, 0.5853], ["Si", 0.1531, 0.6946, 0.5865], ["O", 0.6752, 0.1291, 0.4584], ["Si", 0.3116, 0.3915, 0.5865], ["Si", 0.5107, 0.5228, 0.9507], ["O", 0.7507, 0.2394, 0.7486], ["O", 0.3761, 0.5075, 0.5756], ["O", 0.9598, 0.4051, 0.5909], ["Si", 0.4188, 0.9429, 0.4997], ["Si", 0.7109, 0.8796, 0.7042], ["Si", 0.8961, 0.3823, 0.4987], ["O", 0.4557, 0.7295, 0.8392], ["O", 0.563, 0.3952, 0.6229], ["O", 0.8241, 0.9566, 0.7106], ["O", 0.8635, 0.7725, 0.5289], ["O", 0.3887, 0.8642, 0.4625], ["O", 0.5606, 0.3126, 0.7855], ["Si", 0.4574, 0.2926, 0.701], ["O", 0.8695, 0.7108, 0.9564], ["O", 0.0745, 0.1113, 0.9812], ["Si", 0.879, 0.3202, 0.616], ["Si", 0.2406, 0.4168, 0.6757], ["O", 0.0531, 0.7135, 0.6993], ["Si", 0.2015, 0.0713, 0.4979], ["O", 0.0043, 0.4599, 0.9343], ["O", 0.3329, 0.3454, 0.7896], ["Si", 0.0953, 0.5659, 0.9397], ["O", 0.5475, 0.8561, 0.6087], ["Si", 0.1082, 0.6275, 0.6682], ["Si", 0.6903, 0.5849, 0.7567], ["Si", 0.5882, 0.9959, 0.912], ["Si", 0.0, 0.0518, 0.8671], ["O", 0.8585, 0.8378, 0.6022], ["Si", 0.5076, 0.8683, 0.6557], ["O", 0.7931, 0.6678, 0.77], ["O", 0.4331, 0.8897, 0.5423], ["O", 0.3489, 0.8631, 0.9766], ["O", 0.1691, 0.8963, 0.6836], ["O", 0.5255, 0.7342, 0.6701], ["O", 0.0441, 0.6638, 0.9099], ["O", 0.8966, 0.624, 0.5866], ["Si", 0.2515, 0.0091, 0.8727], ["Si", 0.1051, 0.9965, 0.6599], ["Si", 0.2346, 0.417, 0.8128], ["O", 0.4017, 0.2874, 0.5875], ["O", 0.6606, 0.2524, 0.9617], ["Si", 0.7206, 0.1376, 0.5851], ["O", 0.6665, 0.5927, 0.6332], ["O", 0.8159, 0.3479, 0.9137], ["O", 0.3543, 0.4358, 0.4536], ["O", 0.7608, 0.9429, 0.4918], ["Si", 0.6548, 0.3372, 0.7521], ["O", 0.1036, 0.196, 0.5712], ["O", 0.593, 0.6364, 0.7848], ["O", 0.1942, 0.6212, 0.447], ["O", 0.6213, 0.0281, 0.9562], ["O", 0.2891, 0.4491, 0.8556], ["O", 0.0975, 0.6206, 0.9842], ["O", 0.1068, 0.5662, 0.5772], ["O", 0.6519, 0.589, 0.7111], ["O", 0.4846, 0.5054, 0.8309], ["O", 0.9581, 0.2526, 0.6465], ["O", 0.582, 0.3451, 0.7111], ["O", 0.2216, 0.5159, 0.9363], ["Si", 0.5086, 0.2702, 0.6176], ["O", 0.1011, 0.1159, 0.6836], ["O", 0.8765, 0.8679, 0.7797], ["O", 0.4362, 0.4284, 0.9776], ["Si", 0.7605, 0.7976, 0.7826], ["O", 0.3259, 0.9175, 0.8481], ["O", 0.9631, 0.0229, 0.5767], ["Si", 0.796, 0.8881, 0.8627], ["O", 0.3341, 0.5901, 0.5059], ["O", 0.3774, 0.6356, 0.7756], ["O", 0.5348, 0.0989, 0.8852], ["Si", 0.3694, 0.6232, 0.5512], ["O", 0.4898, 0.6842, 0.5562], ["O", 0.1413, 0.3307, 0.6876], ["O", 0.4213, 0.2111, 0.7373], ["O", 0.1259, 0.0082, 0.8539], ["O", 0.0053, 0.0288, 0.9138], ["Si", 0.53, 0.8141, 0.5651], ["O", 0.6895, 0.47, 0.566], ["O", 0.6102, 0.9383, 0.6796], ["O", 0.0014, 0.3263, 0.5209], ["O", 0.2622, 0.9685, 0.92], ["O", 0.1962, 0.752, 0.7525], ["Si", 0.6753, 0.0475, 0.4974], ["O", 0.6121, 0.4919, 0.4921]]}, "structure_after_r2scan": {"lattice_angstrom": [[11.81, 0.0, 0.0], [0.0, 11.81, 0.0], [0.0, 0.0, 33.97]], "sites_fractional": [["In", 0.0005, 0.9785, 0.4268], ["In", 0.2342, 0.2765, 0.4426], ["In", 0.0293, 0.4951, 0.4306], ["In", 0.2673, 0.7559, 0.4289], ["In", 0.5298, 0.0247, 0.4245], ["In", 0.7585, 0.2557, 0.436], ["In", 0.5099, 0.4943, 0.4424], ["In", 0.7863, 0.7684, 0.429], ["P", 0.1362, 0.369, 0.3844], ["P", 0.3712, 0.1406, 0.3976], ["P", 0.1392, 0.8686, 0.3852], ["P", 0.403, 0.6263, 0.3926], ["P", 0.627, 0.3745, 0.3943], ["P", 0.8811, 0.128, 0.3924], ["P", 0.6387, 0.8779, 0.3884], ["P", 0.8871, 0.6155, 0.3914], ["In", 0.9991, 0.2487, 0.3463], ["In", 0.2582, 0.0086, 0.3482], ["In", 0.0017, 0.7471, 0.3469], ["In", 0.264, 0.5097, 0.3483], ["In", 0.4997, 0.2529, 0.3487], ["In", 0.7578, 0.0082, 0.3464], ["In", 0.508, 0.7566, 0.3465], ["In", 0.7517, 0.4994, 0.3486], ["P", 0.125, 0.125, 0.3042], ["P", 0.375, 0.375, 0.3042], ["P", 0.125, 0.625, 0.3042], ["P", 0.375, 0.875, 0.3042], ["P", 0.625, 0.125, 0.3042], ["P", 0.875, 0.375, 0.3042], ["P", 0.625, 0.625, 0.3042], ["P", 0.875, 0.875, 0.3042], ["In", 0.0, 0.0, 0.2607], ["In", 0.25, 0.25, 0.2607], ["In", 0.0, 0.5, 0.2607], ["In", 0.25, 0.75, 0.2607], ["In", 0.5, 0.0, 0.2607], ["In", 0.75, 0.25, 0.2607], ["In", 0.5, 0.5, 0.2607], ["In", 0.75, 0.75, 0.2607], ["P", 0.125, 0.375, 0.2173], ["P", 0.375, 0.125, 0.2173], ["P", 0.125, 0.875, 0.2173], ["P", 0.375, 0.625, 0.2173], ["P", 0.625, 0.375, 0.2173], ["P", 0.875, 0.125, 0.2173], ["P", 0.625, 0.875, 0.2173], ["P", 0.875, 0.625, 0.2173], ["In", 0.0, 0.25, 0.1738], ["In", 0.25, 0.0, 0.1738], ["In", 0.0, 0.75, 0.1738], ["In", 0.25, 0.5, 0.1738], ["In", 0.5, 0.25, 0.1738], ["In", 0.75, 0.0, 0.1738], ["In", 0.5, 0.75, 0.1738], ["In", 0.75, 0.5, 0.1738], ["P", 0.125, 0.125, 0.1304], ["P", 0.375, 0.375, 0.1304], ["P", 0.125, 0.625, 0.1304], ["P", 0.375, 0.875, 0.1304], ["P", 0.625, 0.125, 0.1304], ["P", 0.875, 0.375, 0.1304], ["P", 0.625, 0.625, 0.1304], ["P", 0.875, 0.875, 0.1304], ["In", 0.9941, 0.002, 0.0867], ["In", 0.2524, 0.2489, 0.0845], ["In", 0.0009, 0.501, 0.0863], ["In", 0.2369, 0.7592, 0.087], ["In", 0.493, 0.0067, 0.084], ["In", 0.7394, 0.261, 0.0894], ["In", 0.4911, 0.508, 0.0883], ["In", 0.7391, 0.7577, 0.0885], ["P", 0.1316, 0.3804, 0.0411], ["P", 0.3742, 0.1333, 0.0329], ["P", 0.1073, 0.8732, 0.0405], ["P", 0.3554, 0.6258, 0.047], ["P", 0.6301, 0.3987, 0.0487], ["P", 0.8498, 0.1203, 0.0494], ["P", 0.6168, 0.8754, 0.041], ["P", 0.8608, 0.6259, 0.0493], ["In", 0.9845, 0.2504, 0.0142], ["In", 0.2257, 0.0003, 0.9962], ["In", 0.9613, 0.75, 0.0], ["In", 0.2567, 0.5095, 0.9939], ["In", 0.5162, 0.2871, 0.0009], ["In", 0.7271, 0.0138, 0.9959], ["In", 0.4715, 0.7562, 0.0046], ["In", 0.7563, 0.5168, 0.9957], ["Si", 0.0687, 0.0414, 0.5741], ["O", 0.8917, 0.9372, 0.9791], ["O", 0.6868, 0.7193, 0.4753], ["O", 0.0263, 0.7679, 0.5742], ["O", 0.1059, 0.3154, 0.8189], ["O", 0.1452, 0.6824, 0.6349], ["Si", 0.453, 0.6086, 0.807], ["O", 0.2828, 0.117, 0.877], ["Si", 0.0178, 0.2187, 0.6846], ["O", 0.7447, 0.0267, 0.6133], ["O", 0.6276, 0.8068, 0.5454], ["O", 0.1333, 0.9937, 0.6125], ["O", 0.8828, 0.0609, 0.7701], ["O", 0.9717, 0.1643, 0.8561], ["O", 0.5254, 0.9846, 0.4879], ["O", 0.0225, 0.906, 0.7399], ["O", 0.8229, 0.55, 0.8941], ["O", 0.8709, 0.9596, 0.8518], ["O", 0.758, 0.3814, 0.6369], ["O", 0.8287, 0.7787, 0.8929], ["O", 0.3665, 0.8942, 0.6649], ["O", 0.2134, 0.7071, 0.8275], ["O", 0.3194, 0.0378, 0.5004], ["Si", 0.9542, 0.0455, 0.9584], ["Si", 0.654, 0.4502, 0.616], ["Si", 0.8846, 0.4279, 0.9001], ["O", 0.4464, 0.4888, 0.9063], ["Si", 0.8932, 0.9379, 0.7496], ["O", 0.4359, 0.2116, 0.661], ["Si", 0.89, 0.7403, 0.574], ["Si", 0.4062, 0.2387, 0.7839], ["Si", 0.6317, 0.6491, 0.6736], ["O", 0.7297, 0.7449, 0.6807], ["O", 0.6581, 0.8197, 0.751], ["Si", 0.7222, 0.7973, 0.5118], ["O", 0.4629, 0.8891, 0.9133], ["O", 0.8587, 0.1487, 0.9568], ["Si", 0.2475, 0.5096, 0.4753], ["O", 0.9246, 0.8454, 0.4501], ["O", 0.9291, 0.22, 0.7202], ["O", 0.9341, 0.3853, 0.8589], ["O", 0.7531, 0.3133, 0.5038], ["O", 0.4245, 0.2937, 0.872], ["O", 0.3012, 0.7449, 0.9007], ["O", 0.6923, 0.4286, 0.7662], ["Si", 0.7806, 0.267, 0.9572], ["O", 0.6659, 0.0922, 0.5408], ["Si", 0.2189, 0.6453, 0.7842], ["Si", 0.1063, 0.2726, 0.5387], ["Si", 0.6989, 0.4422, 0.5216], ["Si", 0.9639, 0.5211, 0.6021], ["O", 0.1359, 0.0568, 0.4545], ["Si", 0.8628, 0.9564, 0.612], ["O", 0.5754, 0.1735, 0.6023], ["O", 0.1639, 0.5177, 0.7899], ["O", 0.3323, 0.3736, 0.6994], ["Si", 0.3395, 0.8506, 0.9283], ["O", 0.2418, 0.7021, 0.5646], ["Si", 0.4088, 0.16, 0.8636], ["O", 0.7108, 0.7996, 0.8285], ["O", 0.9457, 0.9588, 0.6498], ["O", 0.1412, 0.4218, 0.4779], ["O", 0.8435, 0.3492, 0.9897], ["O", 0.4786, 0.6468, 0.9589], ["O", 0.9868, 0.5315, 0.649], ["O", 0.1209, 0.9988, 0.5322], ["O", 0.9037, 0.3713, 0.4526], ["O", 0.631, 0.4799, 0.9557], ["O", 0.6701, 0.9396, 0.8851], ["O", 0.1921, 0.3637, 0.556], ["O", 0.8305, 0.4941, 0.5156], ["O", 0.2188, 0.3851, 0.6324], ["Si", 0.3137, 0.7651, 0.8529], ["Si", 0.8715, 0.6659, 0.9141], ["Si", 0.3971, 0.4286, 0.8678], ["O", 0.1739, 0.5281, 0.6908], ["O", 0.8977, 0.2715, 0.7942], ["Si", 0.8563, 0.1914, 0.7587], ["Si", 0.0956, 0.806, 0.7194], ["O", 0.4052, 0.1386, 0.8164], ["O", 0.1803, 0.206, 0.5037], ["Si", 0.9786, 0.2828, 0.8319], ["O", 0.7928, 0.2227, 0.5855], ["Si", 0.1261, 0.682, 0.588], ["O", 0.6631, 0.1159, 0.4599], ["Si", 0.2833, 0.3821, 0.5911], ["Si", 0.4999, 0.515, 0.9494], ["O", 0.7228, 0.2146, 0.7511], ["O", 0.3413, 0.5034, 0.5833], ["O", 0.9316, 0.3935, 0.591], ["Si", 0.4017, 0.9282, 0.502], ["Si", 0.6934, 0.8579, 0.7059], ["Si", 0.8823, 0.3736, 0.4998], ["O", 0.4333, 0.7148, 0.8373], ["O", 0.5386, 0.3835, 0.6263], ["O", 0.8054, 0.9366, 0.7127], ["O", 0.8408, 0.7553, 0.5304], ["O", 0.3675, 0.8394, 0.4688], ["O", 0.5339, 0.2891, 0.7879], ["Si", 0.4282, 0.2749, 0.703], ["O", 0.8349, 0.6681, 0.9606], ["O", 0.0643, 0.0987, 0.9815], ["Si", 0.8558, 0.3055, 0.6165], ["Si", 0.2106, 0.3996, 0.6798], ["O", 0.0264, 0.6998, 0.6998], ["Si", 0.1863, 0.0654, 0.4977], ["O", 0.9853, 0.4494, 0.9325], ["O", 0.3087, 0.3339, 0.791], ["Si", 0.0702, 0.5594, 0.9411], ["O", 0.5293, 0.8399, 0.6123], ["Si", 0.0828, 0.6108, 0.6697], ["Si", 0.669, 0.5603, 0.7572], ["Si", 0.5633, 0.9839, 0.9105], ["Si", 0.9786, 0.032, 0.8672], ["O", 0.828, 0.8274, 0.6031], ["Si", 0.4864, 0.8467, 0.6594], ["O", 0.7727, 0.6384, 0.773], ["O", 0.4195, 0.8854, 0.546], ["O", 0.336, 0.8481, 0.9763], ["O", 0.1412, 0.8796, 0.6818], ["O", 0.5113, 0.7121, 0.673], ["O", 0.0113, 0.6589, 0.9133], ["O", 0.8683, 0.6125, 0.5898], ["Si", 0.2283, 0.9919, 0.8738], ["Si", 0.0821, 0.9802, 0.6572], ["Si", 0.2089, 0.4044, 0.8136], ["O", 0.3767, 0.281, 0.5898], ["O", 0.6577, 0.2242, 0.9702], ["Si", 0.6943, 0.1271, 0.5861], ["O", 0.6503, 0.5763, 0.6333], ["O", 0.7976, 0.3305, 0.9154], ["O", 0.3441, 0.4254, 0.4544], ["O", 0.7398, 0.9286, 0.4956], ["Si", 0.6276, 0.3133, 0.7542], ["O", 0.0812, 0.1788, 0.5721], ["O", 0.5666, 0.6149, 0.7822], ["O", 0.184, 0.609, 0.4494], ["O", 0.6033, 0.0056, 0.9548], ["O", 0.2624, 0.4402, 0.8564], ["O", 0.0678, 0.6113, 0.9858], ["O", 0.0774, 0.5554, 0.5777], ["O", 0.6427, 0.564, 0.7108], ["O", 0.46, 0.491, 0.8313], ["O", 0.9393, 0.2397, 0.6457], ["O", 0.5538, 0.324, 0.7137], ["O", 0.1988, 0.516, 0.9374], ["Si", 0.4827, 0.2597, 0.6197], ["O", 0.0865, 0.1014, 0.6798], ["O", 0.8638, 0.8372, 0.7796], ["O", 0.4225, 0.4297, 0.9789], ["Si", 0.7461, 0.7703, 0.7836], ["O", 0.3052, 0.9033, 0.8489], ["O", 0.9361, 0.0082, 0.5752], ["Si", 0.7702, 0.8702, 0.8639], ["O", 0.3187, 0.5693, 0.5101], ["O", 0.3506, 0.6164, 0.7754], ["O", 0.5061, 0.0917, 0.8874], ["Si", 0.342, 0.6121, 0.555], ["O", 0.4613, 0.6736, 0.5606], ["O", 0.1107, 0.3154, 0.6934], ["O", 0.3911, 0.1929, 0.7392], ["O", 0.1038, 0.9877, 0.8544], ["O", 0.986, 0.0153, 0.9143], ["Si", 0.5088, 0.8012, 0.5686], ["O", 0.6688, 0.4457, 0.5678], ["O", 0.5911, 0.9168, 0.6828], ["O", 0.9853, 0.3123, 0.5214], ["O", 0.2387, 0.9486, 0.9209], ["O", 0.1727, 0.7368, 0.7519], ["Si", 0.655, 0.0339, 0.4988], ["O", 0.5967, 0.4782, 0.4941]]}, "definitions": "The barrier for holes is the channel's valence edge less the insulator's, and that for electrons is the insulator's conduction edge less the channel's. By our own rule, the glass's valence edge passes over one filled level for every 20 anions, which in oxides usually puts it 0.2 to 0.7 eV under the highest, and with nitrogen can put it further. Its conduction edge passes over up to as many empty levels that are spread over fewer than ten atoms.", "run_times": ["r²SCAN and HSE06 on the channel's crystal in our DFT code (8 atoms): 28 s on 16 vCPUs (AMD EPYC).", "melt, quench and vibrations of the glass with PET-MAD, 6 runs (117 atoms): 2,438 to 2,602 s each on 4 vCPUs (AMD EPYC).", "r²SCAN relaxation of the glass in our DFT code, 6 runs (117 atoms): 114 to 294 s each on 16 vCPUs (AMD EPYC, Intel Xeon).", "levels of the glass in our DFT code, once with HSE06 and twice with dielectric-dependent PBE0, 6 runs (117 atoms): 205 to 374 s each on 16 vCPUs (AMD EPYC, Intel Xeon).", "melt and quench of the insulator on the channel with PET-MAD, 10 runs (259 atoms): 637 to 1,427 s each on 16 vCPUs (AMD EPYC, Intel Xeon).", "r²SCAN relaxation of the stack in our DFT code, 10 runs (259 atoms): 169 to 756 s each on 16 vCPUs (AMD EPYC, Intel Xeon)."]}